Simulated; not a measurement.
{"guest": "W", "face": "Cu(100)", "about": "W in place of Cu, from the face inwards. That bears on whether it gathers at the face of a growing film of Cu, or is buried in it.", "method": "Plane-wave PAW DFT in VASP 6.6.1, with its usual datasets at 450 eV. rev-vdW-DF2 made the structures, from the proposals of the learned potential PET-MAD. RPBE, BEEF-vdW and r²SCAN+rVV10 are single points on those, with all lengths scaled to each one's own lattice. The face is an ideal one, in a small cell with no other defect, and energies are electronic unless they say otherwise. The slab is Cu63, 10.8 Å thick with its lowest 18 atoms held, in a cell of 0.59 nm² by 24.3 Å. Its k-mesh is 3×3 for structures and 7×7 for energies, which are extrapolated from a Gaussian smearing of 0.2 eV, and have a dipole correction. The slab's runs have no spin, and each state was tested for a magnet from one start in rev-vdW-DF2. Against rev-vdW-DF2's, lengths are +2.0% in RPBE, +1.6% in BEEF-vdW, -1.0% in r²SCAN+rVV10. The guest is counted from solid W, and the atom that it replaces from solid Cu.", "search": "One Cu atom was replaced in each of 4 of its planes. At each site, PET-MAD relaxed 32 starts up to 1.5 Å off the site, and DFT the lowest one or two that stayed within 2.4 Å of it and left the other atoms on theirs. Any structure in which whole planes of the film had slid was set aside, even if lower, since these values are for the unfaulted film. The guest may be lower between the atoms, on top of the face, or where a neighbour has filled the site, none of which is sought here, and nor is any barrier.", "known_errors": ["Our check against measurements, mostly quoted ones, had only lone atoms in pure metals, with no halogen and only two on a lattice site. It added the interstitials' zero-point energies. For the deepest H's energy against the enthalpy of solution in the bulk, in 14 cases (H), rev-vdW-DF2 was off by a mean 0.11 eV (24% of their mean size), and by 21% in the changes between them, which met our mark. The first figure is 42% in RPBE, 52% in BEEF-vdW and 23% in r²SCAN+rVV10. For the face's state against the deepest, beside the enthalpy of segregation, in 15 cases (C, S, Si and H), rev-vdW-DF2 was off by a mean 0.29 eV (23% of their mean size), and by 56% in the changes between them, which missed our mark. The first figure is 25% in RPBE, 25% in BEEF-vdW and 30% in r²SCAN+rVV10. Those on a lattice site were off by 0.70 eV (50%) and 0.75 eV (79%), against measurements that we had marked beforehand as weak.", "In random samples, the differences between a case's states and tops moved by a mean 0.01 eV (1% of their mean size) and at most 0.10 eV, in 174 cases, with two more k-points each way in rev-vdW-DF2. Lone atoms' formation energies then moved by a mean 0.01 eV (1% of their mean size) and at most 0.14 eV, in 171 cases. The Bader charges' grid wasn't tested.", "Our DFT code, a second code with its own datasets, differed on the energies between states and tops by a mean 0.02 eV (1% of their mean size) and at most 0.14 eV, in 122 cases, and in r²SCAN+rVV10 by a mean 0.02 eV (1% of their mean size) and at most 0.15 eV, in 122 cases. It didn't repeat the formation energies.", "On lattice sites, a larger slab moved those differences in rev-vdW-DF2 by a mean 0.11 eV (13% of their mean size) and at most 0.53 eV, in 18 cases, and the formation energies by a mean 0.09 eV (5% of their mean size) and at most 0.59 eV, in 20 cases.", "Between the atoms, a larger slab moved those differences in rev-vdW-DF2 by a mean 0.08 eV (4% of their mean size) and at most 0.37 eV, in 9 cases, and the formation energies by a mean 0.05 eV (4% of their mean size) and at most 0.20 eV, in 9 cases.", "With three times the starts, on the same potential, 1 of 119 states and 1 of 15 tops were new or over 0.05 eV lower."], "sites": [{"site_under_the_outermost_atoms_Å": 0.0, "the_guest_lies": "in the site", "formation_energy_eV": {"rev-vdW-DF2": 3.24, "RPBE": 3.29, "BEEF-vdW": 3.42, "r²SCAN+rVV10": 3.36, "range": "0.18 eV, 5% of their mean size", "signs": "agree"}, "energy_over_that_at_5.4_Å_eV": {"rev-vdW-DF2": 1.22, "RPBE": 1.26, "BEEF-vdW": 1.3, "r²SCAN+rVV10": 1.15, "range": "0.15 eV, 12% of their mean size", "signs": "agree"}, "in_rev-vdW-DF2": {"move_off_the_site_Å": 0.06, "height_over_the_clean_face's_outermost_atoms_Å": 0.06, "nearest_neighbours_Å": {"Cu": [2.56, 2.56, 2.56, 2.56, 2.56, 2.56, 2.57, 2.57]}, "bader_charge_e": 0.4, "largest_move_of_a_film_atom_Å": 0.07, "it_and_its_neighbours_Å": "W 0.00 0.00 0.06; Cu -1.28 -1.28 -1.75; Cu 1.29 -1.28 -1.75; Cu -1.28 1.29 -1.75; Cu 1.29 1.29 -1.75; Cu 2.56 0.00 0.07; Cu 0.00 2.56 0.07; Cu 0.00 -2.57 0.07; Cu -2.57 0.00 0.07"}}, {"site_under_the_outermost_atoms_Å": 1.8, "the_guest_lies": "in the site", "formation_energy_eV": {"rev-vdW-DF2": 2.03, "RPBE": 2.03, "BEEF-vdW": 2.16, "r²SCAN+rVV10": 2.21, "range": "0.18 eV, 9% of their mean size", "signs": "agree"}, "energy_over_that_at_5.4_Å_eV": {"rev-vdW-DF2": 0.01, "RPBE": 0.0, "BEEF-vdW": 0.03, "r²SCAN+rVV10": 0.01, "range": "0.03 eV, of values near zero", "signs": "too near zero to tell"}, "in_rev-vdW-DF2": {"move_off_the_site_Å": 0.1, "height_over_the_clean_face's_outermost_atoms_Å": -1.65, "nearest_neighbours_Å": {"Cu": [2.55, 2.55, 2.55, 2.55, 2.57, 2.57, 2.57, 2.57, 2.62, 2.62, 2.63, 2.63]}, "bader_charge_e": 0.52, "largest_move_of_a_film_atom_Å": 0.13, "it_and_its_neighbours_Å": "W 0.00 0.00 -1.65; Cu 1.29 1.30 0.13; Cu -1.30 1.29 0.13; Cu -1.29 -1.30 0.13; Cu 1.30 -1.29 0.13; Cu 0.00 2.57 -1.71; Cu 2.57 0.00 -1.71; Cu 0.00 -2.57 -1.71; Cu -2.57 0.00 -1.71; Cu 1.29 1.29 -3.53; Cu 1.29 -1.29 -3.53; Cu -1.29 1.29 -3.53; Cu -1.29 -1.29 -3.53"}}, {"site_under_the_outermost_atoms_Å": 3.6, "the_guest_lies": "in the site", "formation_energy_eV": {"rev-vdW-DF2": 2.13, "RPBE": 2.13, "BEEF-vdW": 2.22, "r²SCAN+rVV10": 2.34, "range": "0.21 eV, 10% of their mean size", "signs": "agree"}, "energy_over_that_at_5.4_Å_eV": {"rev-vdW-DF2": 0.12, "RPBE": 0.1, "BEEF-vdW": 0.09, "r²SCAN+rVV10": 0.13, "range": "0.04 eV, 36% of their mean size", "signs": "agree"}, "in_rev-vdW-DF2": {"move_off_the_site_Å": 0.0, "height_over_the_clean_face's_outermost_atoms_Å": -3.55, "nearest_neighbours_Å": {"Cu": [2.57, 2.57, 2.57, 2.57, 2.57, 2.58, 2.58, 2.58, 2.62, 2.62, 2.62, 2.62]}, "bader_charge_e": 0.51, "largest_move_of_a_film_atom_Å": 0.11, "it_and_its_neighbours_Å": "W 0.00 0.00 -3.55; Cu 0.00 -2.57 -3.50; Cu -2.57 0.00 -3.50; Cu 2.57 0.00 -3.50; Cu 0.00 2.57 -3.50; Cu 1.30 1.30 -5.36; Cu 1.30 -1.30 -5.36; Cu -1.30 1.30 -5.36; Cu -1.30 -1.30 -5.36; Cu 1.28 1.28 -1.66; Cu 1.28 -1.28 -1.66; Cu -1.28 1.28 -1.66; Cu -1.28 -1.28 -1.66"}}, {"site_under_the_outermost_atoms_Å": 5.4, "the_guest_lies": "in the site", "formation_energy_eV": {"rev-vdW-DF2": 2.01, "RPBE": 2.03, "BEEF-vdW": 2.13, "r²SCAN+rVV10": 2.21, "range": "0.20 eV, 10% of their mean size", "signs": "agree"}, "in_rev-vdW-DF2": {"move_off_the_site_Å": 0.04, "height_over_the_clean_face's_outermost_atoms_Å": -5.31, "nearest_neighbours_Å": {"Cu": [2.57, 2.57, 2.57, 2.57, 2.59, 2.59, 2.59, 2.59, 2.6, 2.6, 2.6, 2.6]}, "bader_charge_e": 0.5, "largest_move_of_a_film_atom_Å": 0.12, "it_and_its_neighbours_Å": "W 0.00 0.00 -5.31; Cu 0.00 -2.57 -5.32; Cu 2.57 0.00 -5.32; Cu -2.57 0.00 -5.32; Cu 0.00 2.57 -5.32; Cu 1.29 -1.29 -3.47; Cu -1.29 -1.29 -3.47; Cu -1.29 1.29 -3.47; Cu 1.29 1.29 -3.47; Cu -1.29 1.29 -7.16; Cu 1.29 1.29 -7.16; Cu -1.29 -1.29 -7.16; Cu 1.29 -1.29 -7.16"}}], "run_times": ["rev-vdW-DF2 single points on a crystal at several volumes in VASP, 2 runs (1 atoms): 403 to 406 s each on 16 vCPUs (AMD EPYC).", "RPBE single points on a crystal at several volumes in VASP, 2 runs (1 atoms): 21 to 24 s each on 16 vCPUs (AMD EPYC).", "BEEF-vdW single points on a crystal at several volumes in VASP, 2 runs (1 atoms): 228 to 333 s each on 16 vCPUs (AMD EPYC, Intel Xeon).", "r²SCAN+rVV10 single points on a crystal at several volumes in VASP, 2 runs (1 atoms): 81 to 94 s each on 16 vCPUs (AMD EPYC).", "a search with the learned potential PET-MAD, 5 runs (63 atoms): 54 to 76 s each on 16 vCPUs (AMD EPYC).", "rev-vdW-DF2 relaxation of a slab in VASP, with the learned potential PET-MAD choosing the steps, 7 runs (63 atoms): 558 to 1,037 s each on 16 vCPUs (AMD EPYC, Intel Xeon).", "rev-vdW-DF2 single point on a slab in VASP, with Bader's charges by critic2, 5 runs (63 atoms): 852 to 1,844 s each on 16 vCPUs (AMD EPYC, Intel Xeon).", "RPBE, BEEF-vdW and r²SCAN+rVV10 single points on a slab in VASP, 5 runs (63 atoms): 4,967 to 7,596 s each on 16 vCPUs (AMD EPYC, Intel Xeon).", "rev-vdW-DF2 test for spin in VASP, 5 runs (63 atoms): 1,184 to 1,764 s each on 16 vCPUs (AMD EPYC)."]}